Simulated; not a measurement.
{"formula": "SrIrAl3", "space_group": "Imma", "property": "optical response and colour of a metal", "method": {"name": "r²SCAN", "program": "dft", "known_error": "In our tests on 21 metals, its reflectance near 633 nm missed the measured one by 4 percentage points in the median, but by 19 to 28 in copper, TiN and AuAl₂, and in an earlier test by 38 in VN."}, "notes": ["The spectrum is that of independent particles, without local fields or spin–orbit coupling. The free electrons' damping isn't calculated, but taken as 0.1 eV. The transitions between bands are smeared by 0.1 eV, and their lifetimes, which would smooth peaks and dips, are left out.", "A reflectance is a flat surface's at normal incidence, and the colour is that of its mirror reflection in daylight. They and ε are means over polarisations. The film is free-standing and has that mean ε, and the sunlight is AM1.5G. The sphere is far smaller than the wavelength, and a value for a range is a mean over photon energy.", "The lowest plasmon is taken as the first energy at which ε₁ rises through zero with an ε₂ under 2, or under 5 if that zero is sharp. The strongest peak of energy loss can lie far higher. Over 8 eV ε₁ often grazes zero, so the plasmon can be many eV wide, and another zero could have counted. Its energy hasn't been tested against measurement."], "structure": {"cell": {"a": 6.191, "b": 9.609, "c": 7.202}, "sites": [["Sr", "4e", 0, 0.25, 0.4003], ["Ir", "4a", 0, 0, 0], ["Al", "4e", 0, 0.25, 0.9161], ["Al", "8g", 0.25, 0.553, 0.25]], "relaxed_in": "r²SCAN", "starting_structure": "a guess, made by putting other elements into a known structure and scaling its cell"}, "values": {"unscreened_plasma_energy_of_free_electrons_eV": 1.96, "least_unscreened_plasma_energy_over_polarisations_eV": 1.72, "polarisation_of_plasmon_and_onset": "along a", "lowest_plasmon_eV": 13.49, "interband_onset_eV": null, "reflectance_percent": {"450 nm": 48, "550 nm": 46, "633 nm": 49, "650 nm": 49}, "permittivity_at_633_nm": {"ε1": 8.0, "ε2": 20}, "interband_ε2": {"0.5 eV": 21, "0.75 eV": 17, "1 eV": 12, "1.25 eV": 15, "1.5 eV": 16, "2 eV": 19, "3 eV": 16, "5 eV": 6.6}, "colour_CIELAB": {"L*": 74, "a*": 2, "b*": -1, "C*": 2}, "sunlight_absorbed_by_an_opaque_piece_percent": 54, "daylight_through_a_10_nm_film_percent": 26, "width_of_hyperbolic_range_eV": 0.0, "absorption_of_a_small_sphere_in_water_um2_per_um3": {"400 to 700 nm": 12, "700 to 1350 nm": 4.1}, "mean_interband_ε2_from_800_to_2500_nm": 15}, "ground_state": {"method": "r²SCAN", "program": "dft", "energy_above_hull_meV_per_atom": 70, "magnetic_order": "none"}, "notes_on_the_results": {"notes": ["The free electrons' plasma energy is 1.96 eV (2.1 along a, 2.0 along b and 1.7 along c). The plasmon is given for light polarised along a, where the crystal conducts best. That polarisation's ε₁ first rises through zero at 0.56 eV, but with an ε₂ of 17 that is too damped to count as a plasmon. The lowest zero that is sharp, or has little loss, is the plasmon at 13.49 eV.", "Up to 8 eV, the mean ε₂ of the transitions between bands has a local peak of 20 at 1.9 eV. For light polarised along a, the ε₂ of the transitions between bands is already over 1 at 0.3 eV, the lowest energy that is looked at, so no onset is given. A clear window, in which it stays under 1 just above the plasmon, is looked for only where the plasmon lies under 5 eV.", "At 633 nm, by axis, ε is 5.8 + 13i along a, 16 + 19i along b and 2.4 + 28i along c. Depending on the polarisation, it reflects 42% along a, 48% along b and 58% along c, a contrast of 16 points.", "The absorption of a small sphere of it in water has no strong, clear peak between 0.5 and 5 eV, but rises to 78 μm² per μm³ by 5 eV. The sphere's plasmon needs ε₁ near −3.5 and a small ε₂.", "From 2.97 eV to 4.02 eV, ε₁ is negative for one polarisation and positive for another, and that is the widest of several such stretches. But to count as hyperbolic it has to be larger in size than ε₂ in both, and no such range is 0.05 eV wide. Within that stretch it comes nearest at 3.15 eV, where ε is 2.4 + 13i along a, −3.5 + 19i along b and 1.2 + 14i along c."]}, "run_times": {"this_property": ["r²SCAN single point with independent-particle optics (10 atoms, 288 k-points, 144-point k-mesh for the optics, 118 bands, k·p interpolation between the k-points): 76 s on 4 vCPUs (AMD EPYC)."]}}